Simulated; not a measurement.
{"formula": "MgPtGa", "space_group": "P6_3/mmc", "property": "optical response and colour of a metal", "method": {"name": "r²SCAN", "program": "dft", "known_error": "In our tests on 21 metals, its reflectance near 633 nm missed the measured one by 4 percentage points in the median, but by 19 to 28 in copper, TiN and AuAl₂, and in an earlier test by 38 in VN."}, "notes": ["The spectrum is that of independent particles, without local fields or spin–orbit coupling. The free electrons' damping isn't calculated, but taken as 0.1 eV. The transitions between bands are smeared by 0.1 eV, and their lifetimes, which would smooth peaks and dips, are left out.", "A reflectance is a flat surface's at normal incidence, and the colour is that of its mirror reflection in daylight. They and ε are means over polarisations. The film is free-standing and has that mean ε, and the sunlight is AM1.5G. The sphere is far smaller than the wavelength, and a value for a range is a mean over photon energy. The dip is the lowest clear local minimum from 390 to 750 nm, and its place is only rough.", "The lowest plasmon is taken as the first energy at which ε₁ rises through zero with an ε₂ under 2, or under 5 if that zero is sharp. The strongest peak of energy loss can lie far higher. Over 8 eV ε₁ often grazes zero, so the plasmon can be many eV wide, and another zero could have counted. Its energy hasn't been tested against measurement."], "caution": "The crystal's structure or ground state is in some doubt; see the notes after the results.", "structure": {"cell": {"a": 4.37, "c": 5.873}, "sites": [["Mg", "2a", 0, 0, 0], ["Pt", "2c", "1/3", "2/3", 0.25], ["Ga", "2d", "1/3", "2/3", 0.75]], "relaxed_in": "r²SCAN", "starting_structure": "a calculated one from the Alexandria database"}, "values": {"unscreened_plasma_energy_of_free_electrons_eV": 7.37, "least_unscreened_plasma_energy_over_polarisations_eV": 6.82, "polarisation_of_plasmon_and_onset": "across c", "lowest_plasmon_eV": 15.19, "interband_onset_eV": null, "reflectance_percent": {"450 nm": 41, "550 nm": 71, "633 nm": 76, "650 nm": 78}, "permittivity_at_633_nm": {"ε1": -15, "ε2": 10}, "dip_in_reflectance": {"wavelength_nm": 440, "reflectance_percent": 40}, "interband_ε2": {"0.5 eV": 65, "0.75 eV": 55, "1 eV": 30, "1.25 eV": 20, "1.5 eV": 19, "2 eV": 9.2, "3 eV": 9.0, "5 eV": 5.0}, "plasmonic_quality_−ε1/ε2_at_633_nm": 1.5, "colour_CIELAB": {"L*": 87, "a*": -5, "b*": 23, "C*": 23}, "sunlight_absorbed_by_an_opaque_piece_percent": 25, "daylight_through_a_10_nm_film_percent": 38, "width_of_hyperbolic_range_eV": 0.0, "absorption_of_a_small_sphere_in_water_um2_per_um3": {"400 to 700 nm": 25, "700 to 1350 nm": 2.7}, "mean_interband_ε2_from_800_to_2500_nm": 37}, "ground_state": {"method": "r²SCAN", "program": "dft", "energy_above_hull_meV_per_atom": 54, "magnetic_order": "none"}, "notes_on_the_results": {"notes": ["The free electrons' plasma energy is 7.37 eV (7.6 across c and 6.8 along c). The plasmon is given for light polarised across c, where the crystal conducts best. That polarisation's ε₁ first rises through zero at 2.79 eV, but with an ε₂ of 6.0 that is too damped to count as a plasmon. The lowest zero that is sharp, or has little loss, is the plasmon at 15.19 eV.", "Up to 8 eV, the mean ε₂ of the transitions between bands has local peaks of 69 at 0.6 eV and 10 at 3.6 eV. For light polarised across c, the ε₂ of the transitions between bands is already over 1 at 0.3 eV, the lowest energy that is looked at, so no onset is given. A clear window, in which it stays under 1 just above the plasmon, is looked for only where the plasmon lies under 5 eV.", "At 633 nm, depending on the polarisation, it reflects 79% across c and 71% along c, a contrast of 7 points by the unrounded values.", "Between 0.5 and 5 eV, a small sphere of it in water absorbs with its most prominent peak at 2.62 eV, where its cross-section for each volume is 52 μm² per μm³ and ε is −3.5 + 4.4i for the polarisation that absorbs most. By 5 eV that cross-section has risen further, to 103. The sphere's plasmon needs ε₁ near −3.5 and a small ε₂.", "From 6.49 eV to 7.48 eV, ε₁ is negative for one polarisation and positive for another, and that is the widest of several such stretches. But to count as hyperbolic it has to be larger in size than ε₂ in both, and no such range is 0.05 eV wide. Within that stretch it comes nearest at 6.80 eV, where ε is 0.48 + 4.4i across c and −0.96 + 4.8i along c.", "The remaining notes are on the crystal's structure and ground state.", "The crystal lies 54 meV per atom above another structure of this formula, one built by analogy with a form of CaPtGa, in space group Pnma."]}, "run_times": {"this_property": ["r²SCAN single point with independent-particle optics (6 atoms, 800 k-points, 83 bands, k·p interpolation between the k-points): 33 s on 4 vCPUs (AMD EPYC)."]}}